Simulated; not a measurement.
{"formula": "Ba2Pd6AuSi", "space_group": "C2/m", "property": "relaxed structure and formation energy", "method": {"name": "r²SCAN", "program": "dft", "known_error": "On alloys and other crystals with few anions or none in our tests, it missed measured formation enthalpies by 0.05 eV per atom and volumes by 1.5% on average. Its competing phases and elements may have used any of our builds. Put on one zero, their energies agreed within 0.13 meV per atom in nine of ten, but about one magnetic run in fifty ended in another state."}, "notes": ["A learned potential took the relaxation's first steps, and DFT finished it. No distortion of lower symmetry was looked for, except any that an order of spins or orbitals brings, so the crystal may be unstable against one.", "The values with spin–orbit coupling rest on a further run, with no atom moved. All the others leave it out.", "The hull is built from a list of measured and predicted phases of these elements, in the same method. Most of those were relaxed by a learned potential and then loosely by DFT, which in a few left the potential's cell as it was.", "In our tests the cohesive energies of 22 transition metals missed by 0.4 eV per atom on average, and a compound carries its elements' errors in proportion.", "The states at the Fermi level are averaged over about 0.1 eV.", "A label such as Pd1 counts that element's sites, in the structure's order.", "The formation energy is relative to bcc Ba, fcc Pd (ferromagnetic in r²SCAN, unlike the real metal; the moments lower that metal by about 10 meV per Pd atom), fcc Au and diamond Si.", "Our list of phases has no other structure of this formula, so none was compared."], "structure": {"cell": {"a": 11.844, "b": 5.595, "c": 8.458, "beta": 128.93}, "sites": [["Ba", "4i", 0.2686, 0, 0.8135], ["Pd", "4i", 0.254, 0, 0.3936], ["Pd", "8j", 0.0175, 0.246, 0.2941], ["Au", "2a", 0, 0, 0], ["Si", "2d", 0, 0.5, 0.5]], "relaxed_in": "r²SCAN", "before_relaxation": {"source": "a calculated one from the Alexandria database", "space_group": "C2/m", "cell": {"a": 11.911, "b": 5.693, "c": 8.484, "beta": 128.42}, "sites": [["Ba", "4i", 0.2706, 0, 0.8144], ["Pd", "4i", 0.2542, 0, 0.3931], ["Pd", "8j", 0.0182, 0.245, 0.2965], ["Au", "2a", 0, 0, 0], ["Si", "2d", 0, 0.5, 0.5]]}}, "values": {"formation_energy_eV_per_atom": -0.622, "energy_above_hull_meV_per_atom": 35, "cohesive_energy_eV_per_atom": 4.3, "band_gap_eV": 0.0, "states_at_fermi_level_per_eV_per_atom": 0.32, "unenhanced_sommerfeld_coefficient_mJ_per_K2_per_mol_of_atoms": 0.76, "density_g_per_cm3": 8.67, "volume_Å3_per_atom": 21.8, "magnetic_order": "none", "formation_energy_with_spin_orbit_eV_per_atom": -0.62, "band_gap_with_spin_orbit_eV": 0.0, "states_at_fermi_level_with_spin_orbit_per_eV_per_atom": 0.33, "dimensions_of_bonding": 3, "is_polar": false, "nearest_neighbours_Å": {"Pd–Si": 2.36, "Pd–Au": 2.73, "Ba–Pd": 3.21}, "neighbours": {"Ba": "11 Pd at 3.21 to 3.69 Å and 2 Au at 3.52 Å", "Pd1": "1 Si at 2.45 Å, 4 Pd (2 at 2.71 and 2 at 2.74 Å), 1 Au at 2.75 Å and 3 Ba (2 at 3.22 and 1 at 3.44 Å) [2 more Pd at 3.36 Å]", "Pd2": "1 Si at 2.36 Å, 4 Pd at 2.71 to 2.84 Å, 1 Au at 2.73 Å and 4 Ba (1 at 3.21, 2 at 3.49 and 1 at 3.69 Å)", "Au": "6 Pd (4 at 2.73 and 2 at 2.75 Å) and 4 Ba at 3.52 Å", "Si": "6 Pd (4 at 2.36 and 2 at 2.45 Å)"}, "shortest_distances_of_other_pairs_Å": {"Ba–Si": 3.79}, "lowest_mixture_of_other_formulas": [{"formula": "BaPd2", "space_group": "Fd-3m", "share_of_atoms": 0.45, "formation_energy_eV_per_atom": -0.648, "structure_is_from": "the Materials Project"}, {"formula": "Pd3Si", "space_group": "Pnma", "share_of_atoms": 0.4, "formation_energy_eV_per_atom": -0.608, "structure_is_from": "the Materials Project"}, {"formula": "BaAu2", "space_group": "P6/mmm", "share_of_atoms": 0.15, "formation_energy_eV_per_atom": -0.816, "structure_is_from": "the Materials Project"}], "energy_above_that_mixture_meV_per_atom": 35}, "notes_on_the_results": {"notes": ["No lower state came from starting with parallel spins."]}, "run_times": {"relaxation_and_ground_state": ["The learned potential PET-MAD, first guess at the structure, which DFT may not use (10 atoms): 11 s on 4 vCPUs (AMD EPYC).", "r²SCAN single point, 2 runs (10 atoms): 14 s (180 k-points, light settings) and 15 s (45 k-points, spin-polarised) on 4 vCPUs (AMD EPYC).", "r²SCAN single point, 3 runs (10 atoms): from 9 s (180 k-points, spin-polarised, light settings) to 12 s (420 k-points) on 16 vCPUs (AMD EPYC), summing to 31 s.", "r²SCAN relaxation (10 atoms, 200 k-points, 5 steps): 18 s on 16 vCPUs (AMD EPYC).", "r²SCAN single point with band energies (10 atoms, 240 k-points, bands at 300 k-points): 25 s on 16 vCPUs (AMD EPYC).", "r²SCAN single point with density of states (10 atoms, 108 k-points, 864-point k-mesh for the density of states): 17 s on 16 vCPUs (AMD EPYC).", "r²SCAN+SOC single point with density of states (10 atoms, 108 k-points, 864-point k-mesh for the density of states): 55 s on 16 vCPUs (AMD EPYC).", "Together these used 42 vCPU-minutes."]}}